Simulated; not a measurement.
{"formula": "CrFe2Ni9", "space_group": "P4/mmm", "property": "magnetic ground state among collinear orders", "method": {"name": "r²SCAN", "program": "dft", "known_error": "On metals of V to Ni other than oxides and halides in our tests, it told rightly whether a magnet has a net moment or is an antiferromagnet in 82 of 96, made strong magnets' net moments 14% too large on average, and gave moments to 13 of 22 that have no magnetic order. Its competing phases and elements may have used any of our builds. Put on one zero, their energies agreed within 0.13 meV per atom in nine of ten, but about one magnetic run in fifty ended in another state."}, "notes": ["The moments are spins alone, and a site's is that within a sphere whose radius is about 0.4 of its atom's shortest bond.", "A label such as Ni1 counts that element's sites, in the structure's order.", "The polarisation is averaged over about 0.1 eV.", "Moments that are too large can reverse the polarisation's sign, as they do in iron.", "r²SCAN puts the magnetic metals Cr, Fe and Co too low in energy beside many of their compounds, so one that has been made can seem unstable, most of all where that element is among its competing phases.", "In our tests r²SCAN made most magnetic metals' net moments too large, a few by over half. A weak moment can be several times too large, and even a large one may not be real."], "caution": "Some of these results are doubtful; see the notes after them.", "values": {"magnetic_order": "ferromagnetic", "kind_of_order_is_decided_in_this_method": true, "net_moment_μB_per_formula_unit": 15.0, "magnetisation_T": 1.33, "site_moments_μB": {"Cr": 2.7, "Fe": 3.19, "Ni1": 0.62, "Ni2": 0.79, "Ni3": 0.76, "Ni4": 0.72}, "spin_polarisation_at_fermi_level_percent": 13, "list_of_orders": [{"order": "parallel spins", "energy_meV_per_magnetic_atom": 0}, {"order": "Cr opposed to Fe (spins opposed in all of the Cr–Fe pairs at 3.52 Å and none of the Fe–Fe pairs at 3.52 Å)", "energy_meV_per_magnetic_atom": 24}, {"order": "spins opposed in none of the Cr–Fe pairs at 3.52 Å and 1/5 of the Fe–Fe pairs at 3.52 Å", "energy_meV_per_magnetic_atom": 36}]}, "structure": {"cell": {"a": 3.527, "c": 10.562}, "sites": [["Cr", "1a", 0, 0, 0], ["Fe", "2g", 0, 0, 0.3336], ["Ni", "1c", 0.5, 0.5, 0], ["Ni", "2e", 0, 0.5, 0.5], ["Ni", "2h", 0.5, 0.5, 0.3352], ["Ni", "4i", 0, 0.5, 0.1708]], "relaxed_in": "r²SCAN", "starting_structure": "a calculated one from the Alexandria database"}, "ground_state": {"method": "r²SCAN", "program": "dft", "energy_above_hull_meV_per_atom": 11}, "notes_on_the_results": {"notes": ["By their coarse meshes of k-points, the list's energies can be several meV off.", "This is the lowest state found from 16 collinear starts. The list's distances and energies, per Cr or Fe or Ni atom, are from rougher runs with fewer k-points, on the structure relaxed from parallel spins. With the two compared states relaxed and with the full k-points, the best other state lies 24 meV per Cr or Fe or Ni atom higher. The list leaves out further states, from +39 up."]}}